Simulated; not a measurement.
{"series": "CCHCHCCCO*, on the clean faces of conductors", "what_changes": "the face", "about": "These values are gathered from the members' own records, and the series may have further members that aren't given here. A pair of members is compared in the methods that have both. The methods disagree on it if two put it in opposite orders, each by more than any stated margin, and it's otherwise too close to tell if one is within that margin. Signs are counted likewise. A percentage is null where the mean size is within the margin. Agreement between methods doesn't show that they're right.", "quantities": [{"quantity": "the energy of 6 CH4(g) + H2O(g) → CCHCHCCCO* + 12 H2(g), in eV", "methods_and_checks": ["Plane-wave PAW DFT. rev-vdW-DF2 made the structures and vibrations, from starts that learned potentials proposed, and r²SCAN+rVV10, optB88-vdW and RPBE are single points on those structures. optB88-vdW is close kin to rev-vdW-DF2, so their agreement shows little, and RPBE has no dispersion, so it binds large fragments too weakly. A star marks what is adsorbed. Each fragment is alone in its cell on a clean face, where a film that grows is crowded and rough. Energies are electronic, with no zero-point energy unless they say so. Against 9 binding energies of H, O and small molecules on Ru, Rh and Ir, derived from measurements, the mean absolute error was 0.33 eV (29% of the mean size) in rev-vdW-DF2, 0.49 (43%) in r²SCAN+rVV10, 0.33 (29%) in optB88-vdW and 0.29 (25%) in RPBE. In rev-vdW-DF2, all of them were too strong. RPBE's error is mostly that of NH₃ and two alkanes, which it binds too weakly or not at all. In rev-vdW-DF2, 7 differences between them of over 0.2 eV (0.61 on average) were 25% off, and 100% had the right sign. So rev-vdW-DF2 missed our pass mark (0.2 eV and 25%, with differences under 50% off and 85% right in sign). Trends between faces are barely tested. No measured case had a halogen, a precursor or a large ligand, or was on Mo or a compound."], "members": [{"member": "Ir(211)", "rev-vdW-DF2": 6.71, "r²SCAN+rVV10": 7.36, "optB88-vdW": 6.98, "RPBE": 9.03}, {"member": "Mo(111)", "rev-vdW-DF2": 5.18, "r²SCAN+rVV10": 5.93, "optB88-vdW": 5.39, "RPBE": 7.52}, {"member": "Rh(211)", "rev-vdW-DF2": 6.66, "r²SCAN+rVV10": 7.29, "optB88-vdW": 6.89, "RPBE": 9.28}], "agreement": {"margin": 0.05, "all methods but RPBE": {"on_each_member's_sign": {"agree": 3, "disagree": 0}, "on_each_pair's_order": {"agree": 2, "disagree": 0, "too_close_to_tell": 1}}, "all methods": {"on_each_member's_sign": {"agree": 3, "disagree": 0}, "on_each_pair's_order": {"agree": 2, "disagree": 1}}, "r²SCAN+rVV10 against rev-vdW-DF2": {"on_each_member's_sign": {"agree": 3, "disagree": 0}, "on_each_pair's_order": {"agree": 2, "disagree": 0, "too_close_to_tell": 1}, "mean_difference": 0.677, "mean_absolute_difference_as_percent_of_the_mean_size": 10.9, "mean_absolute_difference_in_changes_between_members_as_percent_of_their_mean_size": 7.8}, "optB88-vdW against rev-vdW-DF2": {"on_each_member's_sign": {"agree": 3, "disagree": 0}, "on_each_pair's_order": {"agree": 2, "disagree": 0, "too_close_to_tell": 1}, "mean_difference": 0.237, "mean_absolute_difference_as_percent_of_the_mean_size": 3.8, "mean_absolute_difference_in_changes_between_members_as_percent_of_their_mean_size": 3.9}, "RPBE against rev-vdW-DF2": {"on_each_member's_sign": {"agree": 3, "disagree": 0}, "on_each_pair's_order": {"agree": 2, "disagree": 0, "too_close_to_tell": 1}, "mean_difference": 2.43, "mean_absolute_difference_as_percent_of_the_mean_size": 39.2, "mean_absolute_difference_in_changes_between_members_as_percent_of_their_mean_size": 19.6}}}]}